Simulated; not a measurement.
{"formula": "KTb2CuS4", "space_group": "Cmcm", "property": "Bader charges", "method": {"name": "r²SCAN, with Bader's analysis of the density", "program": "our DFT code", "known_error": "In our tests on ten compounds of lanthanides with 4f in the core, our DFT code's charge on the lanthanide was 0.03 to 0.08 e higher than VASP's, and no other element's differed by more."}, "notes": ["Sites are numbered by element in the order of the structure's list, and are given only where an element's atoms differ by 0.05 e or more.", "A Bader charge is not an oxidation state: in a salt it's usually smaller, and in an alloy it also counts how the atoms share the space.", "Our own script averages the atoms' charges, and gives any maximum of the density on a bond between two like atoms of a non-metal or metalloid to those atoms.", "The remaining notes are on the crystal's structure and ground state.", "Tb is calculated as trivalent, with its 4f electrons held in the core, so their moment and levels are left out. Its PAW file is pslibrary's, regenerated with an added f projector that was set by agreement with VASP.", "r²SCAN puts Cu's and Ag's filled d levels too high, so such a compound's gap is typically 0.6 to 1.1 eV too narrow, and can close."], "values": {"mean_charges_e": {"K": 0.83, "Tb": 1.94, "Cu": 0.44, "S": -1.29}, "charges_of_unlike_sites_e": {"S1": -1.39, "S2": -1.2, "S3": -1.28}, "mean_basin_volumes_Å3": {"K": 20.0, "Tb": 16.1, "Cu": 13.5, "S": 29.4}}, "structure": {"cell": {"a": 3.96, "b": 13.501, "c": 13.713}, "sites": [["K", "4c", 0, 0.1085, 0.25], ["Tb", "8f", 0, 0.3655, 0.0628], ["Cu", "4c", 0, 0.8369, 0.25], ["S", "4a", 0, 0, 0], ["S", "4c", 0, 0.4303, 0.25], ["S", "8f", 0, 0.2632, 0.6121]], "relaxed_in": "r²SCAN", "starting_structure": "a measured one from the Crystallography Open Database"}, "ground_state": {"method": "r²SCAN", "program": "our DFT code", "energy_above_hull_meV_per_atom": 0, "magnetic_order_without_4f_moments": "none"}, "run_times": {"this_property": ["Our DFT code, r²SCAN single point with Bader charges (16 atoms, 180 k-points): 16 s on 16 vCPUs (AMD EPYC)."]}}